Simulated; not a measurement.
{"what": "the Si 2p XPS line, atom by atom", "series": ["the Si 2p line in this stack, by the atom's bonds and depth, with typical atoms of the commonest and the most unlike bondings", "the Si 2p line of a film, from that of the Si beside it, by the film", "the Si 2p line of Si in each bonding at an interface, from that of the Si there, by the stack"], "stack": "SiO₂ on Si(001) (model 2)", "model": "The clean cell has 257 atoms and is 12.2 × 12.2 Å in the plane. It repeats 18 Å of Si and 12 Å of amorphous SiO₂, with no vacuum. In the plane the Si has r²SCAN's lattice constant (a = 5.444 Å). The film is one small, fully bonded network of about 2.2 g/cm³, which stands in for the glass. The channel's atoms with one, two and three bonds to O number 5, 4 and 3 at interface 1, and 3, 4 and 5 at interface 2. The cell is one of 48 networks that were annealed by switching bonds under a model of springs, with six H atoms on chosen sorts of site. The learned potential PET-MAD relaxed the lowest, and r²SCAN chose among eight for a low energy, a clean gap, a small field in the channel and a usual density. The cell was aged until 47 anneals and pushes with PET-MAD proposed nothing that r²SCAN put 0.01 eV lower. r²SCAN then relaxed its atoms and its period. A real interface has many local structures, and this is only one.", "method": "XPS binding energies by ΔSCF in VASP 6.6.1, with plane waves to 420 eV and PAW potentials, in the screened hybrid HSE06, the meta-GGA r²SCAN and the GGA PBEsol, each self-consistent. A binding energy is the total energy with one core electron taken from one atom, less the ground state's, with the atoms held. The valence electrons relax about the hole. The hole is spherical and has no spin, and the other core electrons are frozen, so there are no multiplets, spin–orbit splittings, satellites or widths. The structures were relaxed beforehand in our DFT code's HSE06. The runs have the one k-point (¼, ¼, ¼). The electron leaves the cell, and the hole's periodic images are removed by this study's own solution of Komsa and Pasquarello's model, with the layers' calculated optical permittivities. That leaves a lone hole at its nearest interface, with the thick layer on each side going on for ever, and with any layer of under 8.5 Å between them as it is. No layer has free carriers. The PAW files are H, O and Si_GW. VASP's warning from BRMIX comes once, as a charged cell's run starts from neutral atoms' densities, and is harmless there. Where mixing didn't settle, a run went on by direct minimisation, and any error from FEXCP is that first try's.", "known_errors": "Against measurements, this study's HSE06 values (r²SCAN's at metals) were off on average by 0.32 eV (28.4%) in 55 shifts of atoms at interfaces or defects (with the right sign in 50 of the 51 of 0.3 eV or more), 0.33 eV (12.1%) in 16 shifts between layers (with the right sign in 16 of the 16 of 0.3 eV or more) and 0.42 eV (42% of a typical shift of 1 eV) in 38 lines counted from another element's or from a metal's Fermi level. Our marks are 25% with nine right signs in ten for each of the first two groups, and 0.5 eV for the third. By those, the first misses. Without GeO₂'s values, whose miss led us to change Ge's PAW file, the first group was 0.29 eV (26.6%) off, and the first misses. 49 more measured values have no calculated one. A measured peak's assignment to a bonding is itself often inferred, and some were measured on another shell, as Ga's and Ge's 3d. Of the shifts in the first two groups, Si's 36 were 0.20 eV (10.8%) off. As a test of the frozen core, HSE06's shifts between gas molecules were set against all-electron ΔSCF in PySCF: Si 2p was, on average over 5 shifts, 0.26 eV (12%) too large. In r²SCAN, a cell of twice the area moved six shifts in three clean stacks by up to 0.04 eV (4% of a shift of 1 eV), and a 4 × 4 mesh of k-points by up to 0.01. A shift between two layers includes this model's interface dipole. Its error can only be judged from the band offsets, which have the functional's own error too. In our DFT code's HSE06 its barrier for holes from Si into amorphous SiO₂, as a mean over its interfaces, is 0.73 eV (16%) under the median of 4 laboratories' measurements.", "conventions": "A shift is positive where the binding energy is higher, and counts from a layer's mean line in the clean stack: Si 2p from that of the Si. A mean line is that of the layer's regular inner atoms, with their mean initial state and the mean screening of up to three of them. A shift's initial-state part is that of the core's Kohn–Sham level in the ground state, and its final-state part is the rest, which comes from how the hole is screened. Each binding energy is calculated as a difference from the same line in a gas, and put on an absolute scale by the measured Si 2p at 107.3 eV in SiH₄ (as given in Ozaki, arXiv:1607.05544, 2016). A shift uses no measured value. The valence edge of Si is its bulk's, at the layer's middle in the clean stack, in each functional's own bands, and a crystal's includes spin–orbit coupling. Its distance from this cell's last filled level is our DFT code's, with r²SCAN's for PBEsol. A measurement from the Fermi level is higher by that level's height over the edge. An IAO charge is an atom's charge in our DFT code's intrinsic atomic orbitals, in HSE06, without the hole. Atoms keep their numbers in the clean stack. A depth counts from the plane that divides two layers, which an interface's own atoms can lie on either side of. Both interfaces are Si(001) under SiO₂.", "mean_lines": [{"line": "Si 2p", "layer": "Si", "inner_atoms": 90, "of_which_a_hole_counts_in_the_mean": 1, "shift_eV": "the zero", "Si 2p binding energy from the valence edge of Si, eV": {"HSE06": 99.14, "r²SCAN": 99.29, "PBEsol": 99.61}, "standard_deviation_of_their_initial_state_shifts_in_PBEsol_eV": 0.09, "slope_of_the_layer's_initial_state_shifts_along_z_in_PBEsol_eV_per_nm": -0.01, "part of the line that is screening by the other layers, in the continuum model, eV": 0.02}, {"line": "Si 2p", "layer": "amorphous SiO₂", "inner_atoms": 15, "of_which_a_hole_counts_in_the_mean": 3, "shift_eV": {"HSE06": 4.08, "r²SCAN": 4.19, "PBEsol": 3.8}, "Si 2p binding energy from the valence edge of Si, eV": {"HSE06": 103.22, "r²SCAN": 103.48, "PBEsol": 103.42}, "standard_deviation_of_their_initial_state_shifts_in_PBEsol_eV": 0.16, "slope_of_the_layer's_initial_state_shifts_along_z_in_PBEsol_eV_per_nm": 0.08, "part of the line that is screening by the other layers, in the continuum model, eV": -0.25}], "atoms_with_a_hole": [{"atom": "Si131", "place": "0.1 Å into the amorphous SiO₂ from interface 1", "bonds_angstrom": {"O191": 1.619, "O221": 1.636, "Si128": 2.311, "Si123": 2.415}, "iao_charge": 1.05, "Si 2p shift, eV": {"HSE06": 1.83, "r²SCAN": 1.87, "PBEsol": 1.66}, "parts_of_PBEsol's_shift_eV": {"initial_state": 0.85, "final_state": 0.81}}, {"atom": "Si133", "place": "0.9 Å into the amorphous SiO₂ from interface 1", "bonds_angstrom": {"H134": 1.48, "O234": 1.637, "O215": 1.645, "Si126": 2.45}, "iao_charge": 1.17, "Si 2p shift, eV": {"HSE06": 2.35, "r²SCAN": 2.41, "PBEsol": 2.13}, "parts_of_PBEsol's_shift_eV": {"initial_state": 1.0, "final_state": 1.13}}, {"atom": "Si140", "place": "2.6 Å into the amorphous SiO₂ from interface 1", "bonds_angstrom": {"H141": 1.464, "O244": 1.609, "O224": 1.613, "O200": 1.62}, "iao_charge": 1.57, "Si 2p shift, eV": {"HSE06": 3.06, "r²SCAN": 3.18, "PBEsol": 2.82}, "parts_of_PBEsol's_shift_eV": {"initial_state": 0.82, "final_state": 2.0}}, {"atom": "Si167", "place": "5.7 Å into the amorphous SiO₂ from interface 1", "bonds_angstrom": {"O192": 1.602, "O182": 1.607, "O210": 1.62, "O204": 1.626}, "iao_charge": 1.85, "Si 2p shift, eV": {"HSE06": 4.18, "r²SCAN": 4.29, "PBEsol": 3.9}, "parts_of_PBEsol's_shift_eV": {"initial_state": 1.51, "final_state": 2.39}}, {"atom": "Si130", "place": "4.9 Å into the amorphous SiO₂ from interface 2", "bonds_angstrom": {"O250": 1.606, "O253": 1.614, "O240": 1.616, "O194": 1.629}, "iao_charge": 1.86, "Si 2p shift, eV": {"HSE06": 4.26, "r²SCAN": 4.36, "PBEsol": 3.97}, "parts_of_PBEsol's_shift_eV": {"initial_state": 1.64, "final_state": 2.33}}, {"atom": "Si144", "place": "4.0 Å into the amorphous SiO₂ from interface 2", "bonds_angstrom": {"O203": 1.603, "O231": 1.614, "O187": 1.614, "O237": 1.614}, "iao_charge": 1.84, "Si 2p shift, eV": {"HSE06": 3.87, "r²SCAN": 3.98, "PBEsol": 3.6}, "parts_of_PBEsol's_shift_eV": {"initial_state": 1.26, "final_state": 2.34}}, {"atom": "Si6", "place": "0.2 Å into the Si from interface 2", "bonds_angstrom": {"O138": 1.616, "O137": 1.627, "O227": 1.636, "Si10": 2.413}, "iao_charge": 1.45, "Si 2p shift, eV": {"HSE06": 2.65, "r²SCAN": 2.73, "PBEsol": 2.42}, "parts_of_PBEsol's_shift_eV": {"initial_state": 1.28, "final_state": 1.14}}, {"atom": "Si8", "place": "0.8 Å into the Si from interface 2", "bonds_angstrom": {"O181": 1.635, "O199": 1.635, "Si169": 2.429, "Si13": 2.435}, "iao_charge": 1.07, "Si 2p shift, eV": {"HSE06": 2.04, "r²SCAN": 2.06, "PBEsol": 1.84}, "parts_of_PBEsol's_shift_eV": {"initial_state": 1.22, "final_state": 0.62}}, {"atom": "Si175", "place": "1.2 Å into the Si from interface 2", "bonds_angstrom": {"Si149": 2.324, "Si11": 2.334, "Si13": 2.343, "Si145": 2.399}, "iao_charge": -0.13, "Si 2p shift, eV": {"HSE06": -0.09, "r²SCAN": -0.1, "PBEsol": -0.09}, "parts_of_PBEsol's_shift_eV": {"initial_state": -0.23, "final_state": 0.14}}, {"atom": "Si4", "place": "1.2 Å into the Si from interface 2", "bonds_angstrom": {"H136": 1.486, "Si135": 2.272, "Si15": 2.31, "Si17": 2.326}, "iao_charge": 0.0, "Si 2p shift, eV": {"HSE06": -0.01, "r²SCAN": 0.0, "PBEsol": -0.05}, "parts_of_PBEsol's_shift_eV": {"initial_state": -0.42, "final_state": 0.37}}, {"atom": "Si18", "place": "2.3 Å into the Si from interface 2", "bonds_angstrom": {"O138": 1.636, "Si145": 2.356, "Si29": 2.372, "Si26": 2.401}, "iao_charge": 0.53, "Si 2p shift, eV": {"HSE06": 0.88, "r²SCAN": 0.89, "PBEsol": 0.78}, "parts_of_PBEsol's_shift_eV": {"initial_state": 0.5, "final_state": 0.28}}, {"atom": "Si69", "place": "9.2 Å into the Si from interface 2", "bonds_angstrom": {"Si51": 2.345, "Si79": 2.358, "Si80": 2.36, "Si58": 2.361}, "iao_charge": 0.0, "Si 2p shift, eV": {"HSE06": 0.01, "r²SCAN": 0.01, "PBEsol": 0.01}, "parts_of_PBEsol's_shift_eV": {"initial_state": 0.01, "final_state": 0.0}}], "agreement_of_the_functionals_on_those_shifts": {"margin": 0.1, "all methods": {"on_each_atom's_sign": {"agree": 9, "disagree": 0, "too_close_to_tell": 3}, "on_each_pair's_order": {"agree": 62, "disagree": 0, "too_close_to_tell": 4}}, "r²SCAN against HSE06": {"on_each_atom's_sign": {"agree": 9, "disagree": 0, "too_close_to_tell": 3}, "on_each_pair's_order": {"agree": 62, "disagree": 0, "too_close_to_tell": 4}, "mean_difference": 0.0542, "mean_absolute_difference_as_percent_of_the_mean_size": 2.7, "mean_absolute_difference_in_changes_between_atoms_as_percent_of_their_mean_size": 3.0}, "PBEsol against HSE06": {"on_each_atom's_sign": {"agree": 9, "disagree": 0, "too_close_to_tell": 3}, "on_each_pair's_order": {"agree": 62, "disagree": 0, "too_close_to_tell": 4}, "mean_difference": -0.17, "mean_absolute_difference_as_percent_of_the_mean_size": 8.1, "mean_absolute_difference_in_changes_between_atoms_as_percent_of_their_mean_size": 6.5}}, "PBEsol's initial-state shifts of all the Si atoms, with no hole": [{"layer": "Si", "bonded_to": "two O, one H and one Si", "atoms": 1, "mean_eV": 1.0}, {"layer": "Si", "bonded_to": "three Si and one H", "atoms": 3, "mean_eV": -0.28, "range_eV": [-0.42, -0.21]}, {"layer": "Si", "bonded_to": "three O and one Si", "atoms": 8, "mean_eV": 1.2, "range_eV": [1.0, 1.61]}, {"layer": "Si", "bonded_to": "two O and two Si", "atoms": 7, "mean_eV": 0.95, "range_eV": [0.76, 1.22]}, {"layer": "Si", "bonded_to": "three Si and one O", "atoms": 8, "mean_eV": 0.66, "range_eV": [0.18, 0.93]}, {"layer": "Si", "bonded_to": "four Si", "atoms": 110, "mean_eV": -0.01, "range_eV": [-0.39, 0.36]}, {"layer": "amorphous SiO₂", "bonded_to": "three O and one H", "atoms": 1, "mean_eV": 0.82}, {"layer": "amorphous SiO₂", "bonded_to": "four O", "atoms": 29, "mean_eV": 1.49, "range_eV": [1.14, 1.97]}], "median minutes for one hole on 32 CPUs, with each functional starting from the last one's orbitals": {"PBEsol": 4.4, "r²SCAN": 5.0, "HSE06": 20.7}, "run_times": ["single points of the ground state in VASP, in PBEsol, then r²SCAN, then HSE06 (257 atoms): 2,164 s on 32 vCPUs (AMD EPYC).", "single points with a core hole in VASP, in PBEsol, then r²SCAN, then HSE06, 12 runs (257 atoms): 1,259 to 3,015 s each on 32 vCPUs (AMD EPYC, Intel Xeon)."]}